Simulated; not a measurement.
{"formula": "NiIrS4", "space_group": "P2_1/c", "property": "Mössbauer parameters", "of": {"nucleus": "193Ir"}, "method": {"name": "r²SCAN", "program": "dft", "known_error": "These runs use the DFT code's usual PAW data, as the ground state did."}, "notes": ["The hyperfine field rests on the calculated magnetic order, leaves out its orbital and dipolar parts, which can be as large, and isn't given as a value. It has hardly been tested at this nucleus, and may be several times off.", "Spin–orbit coupling is left out, which can move the gradients at and beside Ir. In our tests it moved some heavy elements' by next to nothing, and Bi's in Bi₂Se₃ by over half.", "The gradients are those of the magnetic state, whose order, uneven filling of the orbitals or slight distortion can give a site a gradient or an asymmetry that the structure's symmetry forbids.", "Where the asymmetry is near 1, the signs and Vzz's axis say little.", "A range runs over a site's atoms, which the magnetic state makes differ.", "The remaining notes are on the crystal's structure and ground state.", "r²SCAN can give a metal moments that are too large, or that the real one lacks, and can choose the wrong order."], "caution": "The crystal's structure or ground state is in some doubt; see the notes after the results.", "structure": {"cell": {"a": 5.647, "b": 5.706, "c": 5.761, "beta": 88.29}, "sites": [["Ni", "2a", 0, 0, 0], ["Ir", "2d", 0.5, 0, 0.5], ["S", "4e", 0.1127, 0.1086, 0.396], ["S", "4e", 0.3742, 0.6283, 0.3695]], "relaxed_in": "r²SCAN", "starting_structure": "a calculated one from the Alexandria database"}, "values": {"sites": {"Ir": {"isomer_shift_mm_per_s": {"from": -0.63, "to": -0.61}, "quadrupole_splitting_mm_per_s": {"from": 0.96, "to": 1.1}, "Vzz_1e21_V_per_m2": {"from": 5.43, "to": 6.22}, "asymmetry": 0.98, "contact_hyperfine_field_T": null}}}, "ground_state": {"method": "r²SCAN", "program": "dft", "energy_above_hull_meV_per_atom": 73, "magnetic_order": "antiferromagnetic"}, "notes_on_the_results": {"notes": ["The parameters are for atoms at rest. Velocities are for the γ ray of 73 keV. The splitting has the sign of eQVzz, for the ground level's tabulated quadrupole moment Q of +751 mb (Stone, IAEA, INDC(NDS)-0833, 2021).", "At Ir the asymmetry is so near 1 that the quadrupole splitting and Vzz have no sign.", "At Ir the calculation gives a contact hyperfine field of zero.", "By Löwdin's projections in the DFT code, Ir's d orbitals hold 7.82 electrons, and dxy + dx²−y² − (dxz + dyz)/2 − dz² is +0.04, with z along the axis of Vzz. These counts move charge from anions to cations, so they compare only between sites with like neighbours, and to about 0.03 electron. A positive imbalance makes Vzz more positive, but uneven p orbitals, which aren't counted, often outweigh it.", "The isomer shift is against Ir metal, from the density at the nucleus by a straight line that is fitted to the measured shifts of 7 sites. So few sites make the known error itself unsure, and five of them are complex ions, which we calculated in salts of our own choice.", "The remaining notes are on the crystal's structure and ground state.", "The ground state's bands, in r²SCAN, touch or overlap only slightly, and that functional can close a real gap."]}, "run_times": {"this_property": ["r²SCAN single point with electric field gradients (24 atoms, 512 k-points, spin-polarised): 8.4 min on 16 vCPUs (Intel Xeon).", "r²SCAN single point with electric field gradients on a coarser k-mesh as a check (24 atoms, 240 k-points, spin-polarised): 2.6 min on 16 vCPUs (Intel Xeon).", "r²SCAN single point (24 atoms, 240 k-points, spin-polarised): 96 s on 16 vCPUs (AMD EPYC).", "Together these used 3.3 vCPU-hours."]}}